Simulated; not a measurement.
{"property": "formation energy and charge levels of a defect in a 2D semiconductor or insulator", "host": "monolayer InSe (GaSe type)", "formula": "InSe", "defect": "Pb on a site of Se", "symbol": "Pb_Se", "series": ["Atoms on a site of Se, in monolayer InSe, with what is put in changing", "Monolayers with Pb on the site of an anion, with the host changing"], "method": "Plane-wave PAW DFT in our DFT code, on a free-standing monolayer that repeats only in its plane, with no symmetry and no vibrations. r²SCAN+rVV10 made 93 rough relaxations in a cell of 36 sites at one k-point, from different sites, remade bonds, random moves and net spins, and from the lowest neutral shapes among 120 relaxations in a learned potential. The search had no starts from the learned potential PET-MAD. In 3,051 other cases its starts gave a neutral form over 0.1 eV (4% of a typical gap) below the other first starts' in 1.0%, and such a form of another defect in 2.4%. That test covered only neutral states. r²SCAN+rVV10 relaxed the lowest few at each charge in the main cell of 144 sites at Γ, and HSE06, which has no dispersion here, relaxed the lowest few of those, and each charge's shape at the next. r²SCAN+rVV10 also tried HSE06's lowest. rev-vdW-DF2 relaxed only r²SCAN+rVV10's lowest, or failing that HSE06's. Each of these three functionals has its own lattice, which is held. Forces were brought under 0.025 eV/Å. The charges from −2 to +2 were tried. The screened hybrid is a single point on HSE06's structure. It is r²SCAN with a share of exact exchange that follows the sheet's calculated screening, from 14% at short range to 100% at long range. Spin–orbit coupling is only in the values that name it, which are single points with any moment along the normal. Each listed charge's lowest state in the main cell was tested by our DFT code's search for lower electronic states. A charged cell is corrected to a lone defect by our own form of the dielectric-slab correction (after Komsa and others, Phys. Rev. X 4, 031044), with r²SCAN+rVV10's static polarisabilities and the far atoms' potentials.", "lab_check_and_known_error": "This kind missed its lab check for levels, sites and ionisation energies, and passed it for the type of doping. The levels were measured by tunnelling in Mo and W dichalcogenides on substrates, while these sheets are free, and are themselves uncertain by 0.1 to 0.35 eV. With spin–orbit shifts added, HSE06's one-electron levels missed 21 measured depths by 0.30 eV on average (14% of the gap, against a mark of 10%), mostly by being shallower, and ordered 87% of clearly different pairs rightly. Its charge transition levels missed 12 by 0.29 eV (15%), the screened hybrid's by 0.27 (14%), and both ordered only 55% rightly. HSE06 had the measured type of doping in 24 of 26 cases, and the site, shape or spin in 10 of 14, some of them measured on thicker crystals, and two hosts' ionisation energies missed by 3% on average. Before doubtful measurements were set aside those were 25 of 29, 10 of 15 and, for three hosts, 6%. No formation energy was checked against a measurement. In r²SCAN+rVV10, and mostly in Mo and W dichalcogenides, a cell about twice as large moved formation energies and levels by 0.02 eV on average (under 1% of the mean energy or gap), though a shallow carrier's can move by 0.2. In that functional VASP repeated 49 formation energies to 0.02 eV on average (0.7% of their mean size), and 99 levels to under 0.01 eV (0.3% of the gap). In 59 cases from across this kind, a search with three times the starts found an HSE06 state that was over 0.1 eV lower (4% of a typical gap) at 10 of 195 charges, by up to 0.85 eV, though at none in a Mo or W dichalcogenide.", "definitions": "A defect counts as named while its guests stay near their sites and no other atom leaves its own by most of a bond. Other defects of the same atoms, such as swaps, weren't searched in full. Charge transition levels are thermodynamic, between the lowest shapes and spins found at each charge, and include the weakly screened energy of charging a sheet in vacuum. Of the band gaps, only the screened hybrid's and G₀W₀'s have that energy too, so a level just beyond another method's edge (a negative depth) can be inside a free sheet's gap. The screened hybrid's depths can be a few tenths of an eV too large, as its gap is mostly wider than G₀W₀'s and lacks spin–orbit coupling. A substrate or a dielectric would narrow the gap, and make donors and acceptors shallower. A carrier spreads over the cell if its mean weight on the outer half of the atoms is over 60% of that on all. A charge that is only such a carrier isn't counted, and a method that doesn't hold a charge has no value for its levels. A defect that is positive at mid-gap acts as a donor, and one that is negative as an acceptor, while a neutral one may still be a deep trap. There two charges are given where a level lies within 0.1 eV, and a neutral defect's spread carrier counts as given up. The screening length is 2π times the in-plane polarisability. One-electron levels are Kohn–Sham eigenvalues above that method's valence band, aligned by the far atoms with no charge correction. They're among the ten bands on either side of the last filled one, less those that spread over the cell. Without spin or spin–orbit coupling each holds two electrons. HSE06's solid reservoirs have r²SCAN+rVV10's cells, which are scaled to its own minimum unless they hold layers, chains or molecules. In a limit that is rich in one of the host's elements, the monolayer sets the other's, and no further compound is considered. A method in which the monolayer is unstable against its elements has no such limits. Heights count from the bent sheet, and nearest atoms are in Å from the defect's middle, with z along the normal. Moments are Hirshfeld's. A small v is a vacancy.", "notes": ["Pb_Se(+2) ended with other moments in r²SCAN+rVV10 with spin–orbit coupling than it started with.", "In the screened hybrid the charge +2 isn't listed as stable, since it's the lowest only at Fermi levels where the perfect sheet itself traps carriers, or within 0.05 eV of those."], "host_values": {"lattice_constants_Å": {"HSE06": [4.039], "r²SCAN+rVV10": [4.007], "rev-vdW-DF2": [4.049]}, "bonds_in_HSE06_Å": {"In–Se": [2.65], "In–In": [2.8]}, "band_gap_eV": {"HSE06": 2.27, "screened hybrid": 3.18, "r²SCAN+rVV10": 2.07, "rev-vdW-DF2": 1.46, "r²SCAN+rVV10 with spin–orbit coupling": 2.05, "G₀W₀ from r²SCAN, on HSE06's structure": 3.02}, "valence_band_from_the_vacuum_eV": {"HSE06": -6.43, "screened hybrid": -6.95, "r²SCAN+rVV10": -6.27, "rev-vdW-DF2": -6.16, "r²SCAN+rVV10 with spin–orbit coupling": -6.24}, "static_screening_length_in_r²SCAN+rVV10_Å": 40.1, "carriers_trapped_by_the_perfect_sheet": {"about": "In the same cells and methods, the sheet with no defect was searched for a pair of holes or of electrons that traps itself, from joined atoms and broken bonds, and in HSE06 for a single carrier, from a few distortions. A positive depth means that they are lower trapped than in the band, and a negative one that the state is metastable. No barrier to trapping was calculated, and none of this was checked against a measurement.", "states": [{"carriers": "a hole", "structure_in_HSE06": "No bond is made or broken. The largest moment is 0.09 μB, on Se.", "transition": "(+1/0)", "above_the_valence_band_eV": {"HSE06": -0.24, "screened hybrid": 0.2}}, {"carriers": "two holes", "structure_in_HSE06": "One In lies 1.09 Å outwards from a site of In, with 3 Se at 2.52 Å. One In lies 1.09 Å outwards from a site of In, with 3 Se at 2.52 Å. Those two sites are 2.80 Å apart, one above the other.", "transition": "(+2/0)", "above_the_valence_band_eV": {"HSE06": -0.41, "screened hybrid": -0.05, "r²SCAN+rVV10": -0.74}}]}, "formation_energy_eV_per_formula_unit": {"HSE06": -1.29, "r²SCAN+rVV10": -1.2, "rev-vdW-DF2": -0.89}}, "formation_energy_when_neutral_eV": {"from fcc Pb and solid Se (P3_121)": {"HSE06": 3.06, "r²SCAN+rVV10": 3.02, "rev-vdW-DF2": 2.6}, "on the two limits": "They are lower bounds, since a guest's own compounds with the host's elements may form first, which can raise them by several eV.", "In-rich, with Pb from fcc Pb": {"HSE06": 1.76, "r²SCAN+rVV10": 1.82, "rev-vdW-DF2": 1.72}, "Se-rich, with Pb from fcc Pb": {"HSE06": 3.06, "r²SCAN+rVV10": 3.02, "rev-vdW-DF2": 2.6}}, "charge_with_the_Fermi_level_at_mid_gap": {"HSE06": "0", "screened hybrid": "0", "r²SCAN+rVV10": "0", "rev-vdW-DF2": "0"}, "charges_stable_within_the_gap": {"HSE06": [1, 0, -1], "screened hybrid": [1, 0, -1, -2]}, "charge_transition_levels": [{"transition": "(+2/+1)", "caution": "Some of these results are doubtful; see the notes after them.", "from_the_vacuum_eV": {"HSE06": -6.92, "screened hybrid": -6.9, "r²SCAN+rVV10": -7.02, "rev-vdW-DF2": -7.1, "r²SCAN+rVV10 with spin–orbit coupling": -6.92}, "above_the_valence_band_eV": {"HSE06": -0.48, "screened hybrid": 0.05, "r²SCAN+rVV10": -0.75, "rev-vdW-DF2": -0.94, "r²SCAN+rVV10 with spin–orbit coupling": -0.68}, "below_the_conduction_band_eV": {"HSE06": 2.75, "screened hybrid": 3.13, "r²SCAN+rVV10": 2.82, "rev-vdW-DF2": 2.4, "r²SCAN+rVV10 with spin–orbit coupling": 2.72}, "notes_on_the_results": {"caution": ["In HSE06 and the screened hybrid the perfect sheet's own level for trapped holes is deeper than this one or within 0.2 eV of it, so in this step the defect holds them little better, if at all. At the charge +2 the same atoms were 0.8 eV lower as another defect, in HSE06, which isn't counted."]}}, {"transition": "(+1/0)", "from_the_vacuum_eV": {"HSE06": -5.84, "screened hybrid": -5.93, "r²SCAN+rVV10": -5.82, "rev-vdW-DF2": -5.88, "r²SCAN+rVV10 with spin–orbit coupling": -5.86}, "above_the_valence_band_eV": {"HSE06": 0.6, "screened hybrid": 1.02, "r²SCAN+rVV10": 0.45, "rev-vdW-DF2": 0.28, "r²SCAN+rVV10 with spin–orbit coupling": 0.38}, "below_the_conduction_band_eV": {"HSE06": 1.67, "screened hybrid": 2.16, "r²SCAN+rVV10": 1.62, "rev-vdW-DF2": 1.19, "r²SCAN+rVV10 with spin–orbit coupling": 1.67}}, {"transition": "(0/-1)", "from_the_vacuum_eV": {"HSE06": -4.82, "screened hybrid": -4.96, "r²SCAN+rVV10": -4.82, "rev-vdW-DF2": -4.85, "r²SCAN+rVV10 with spin–orbit coupling": -4.8}, "above_the_valence_band_eV": {"HSE06": 1.62, "screened hybrid": 1.99, "r²SCAN+rVV10": 1.45, "rev-vdW-DF2": 1.3, "r²SCAN+rVV10 with spin–orbit coupling": 1.44}, "below_the_conduction_band_eV": {"HSE06": 0.65, "screened hybrid": 1.19, "r²SCAN+rVV10": 0.62, "rev-vdW-DF2": 0.16, "r²SCAN+rVV10 with spin–orbit coupling": 0.61}}, {"transition": "(-1/-2)", "from_the_vacuum_eV": {"HSE06": -4.04, "screened hybrid": -4.08, "r²SCAN+rVV10": -3.97, "rev-vdW-DF2": -4.17, "r²SCAN+rVV10 with spin–orbit coupling": -3.93}, "above_the_valence_band_eV": {"HSE06": 2.39, "screened hybrid": 2.86, "r²SCAN+rVV10": 2.3, "rev-vdW-DF2": 1.99, "r²SCAN+rVV10 with spin–orbit coupling": 2.31}, "below_the_conduction_band_eV": {"HSE06": -0.13, "screened hybrid": 0.32, "r²SCAN+rVV10": -0.23, "rev-vdW-DF2": -0.52, "r²SCAN+rVV10 with spin–orbit coupling": -0.26}}], "agreement_of_the_methods": "HSE06, r²SCAN+rVV10 and rev-vdW-DF2 agree on the sign of the formation energy from the elements, and span 0.46 eV, or 15% of the largest. HSE06, screened hybrid, r²SCAN+rVV10 and rev-vdW-DF2 agree on its charge at mid-gap. From the vacuum, the 4 functionals' (+2/+1) levels span 0.20 eV, or 9% of HSE06's gap. From the vacuum, the 4 functionals' (+1/0) levels span 0.11 eV, or 5% of HSE06's gap. From the vacuum, the 4 functionals' (0/-1) levels span 0.14 eV, or 6% of HSE06's gap. From the vacuum, the 4 functionals' (-1/-2) levels span 0.20 eV, or 9% of HSE06's gap.", "states": [{"charge": 2, "method": "HSE06", "net_spin_μB": 2, "structure": "One Pb lies 1.63 Å inwards from a site of Se, with 1 Se at 2.82 Å and 3 In at 2.97 Å.", "largest_moments_μB": ["Pb 0.62", "In 0.18", "In 0.18", "In 0.18", "In 0.08", "In 0.08", "In 0.08"], "Bader_charges_e": ["Pb +0.20"], "one_electron_levels_in_the_gap_eV": {"HSE06": ["2.02: up, empty, 51% on In, 48% on Se", "0.86 (×2): down, empty, 46% on In, 27% on Pb, 27% on Se", "2.09: down, empty, 52% on Se, 47% on In"], "r²SCAN+rVV10 with spin–orbit coupling": ["0.03 (×2): filled", "0.46 (×2): empty", "1.80 (×2): empty"]}, "charge_correction_eV": 2.73, "nearest_atoms": ["Pb 0.00 0.00 1.11", "Se 0.00 0.00 -1.71", "In 0.00 -2.96 1.36", "In -2.56 1.48 1.36", "In 2.57 1.48 1.35", "In 0.00 -2.72 -1.47", "In 2.36 1.36 -1.47", "In -2.36 1.36 -1.47"], "next_states_found": [{"higher_by_eV": {"HSE06": 0.12}, "net_spin_μB": 0, "structure": "One Pb lies 1.69 Å inwards and 0.08 Å sideways from a site of Se, with 1 Se at 2.81 Å and 3 In at 2.90 (×2) and 2.98 Å. The sheet bends by 0.2 Å across the cell."}, {"higher_by_eV": {"HSE06": 0.12}, "net_spin_μB": 0, "structure": "One Pb lies 1.62 Å inwards and 0.06 Å sideways from a site of Se, with 1 Se at 2.82 Å and 3 In at 2.96 Å. Its moments are opposed (a broken-symmetry state), so this isn't a true gap between multiplets."}]}, {"charge": 1, "method": "HSE06", "net_spin_μB": 1, "structure": "One Pb lies 1.07 Å outwards and 0.89 Å sideways from a site of Se, with 1 Se at 3.01 Å and 2 In at 3.11 and 3.18 Å. From it, that site's other neighbours are 1 In at 3.74 Å. Around a taken site of Se, In–In has closed from 4.04 to 3.37 Å. The sheet bends by 0.2 Å across the cell.", "largest_moments_μB": ["Pb 0.40", "In 0.16", "Se 0.07", "In 0.06"], "Bader_charges_e": ["Pb +0.47"], "one_electron_levels_in_the_gap_eV": {"HSE06": ["0.46: up, filled, 35% on In, 33% on Se, 31% on Pb", "1.75: up, empty, 42% on In, 31% on Se, 27% on Pb", "0.07: down, filled, 45% on Se, 40% on In, 15% on Pb", "1.33: down, empty, 43% on In, 29% on Se, 28% on Pb", "1.84: down, empty, 43% on In, 32% on Se, 25% on Pb"], "r²SCAN+rVV10 with spin–orbit coupling": ["0.40: filled", "0.90: empty", "1.40: empty", "1.49: empty"]}, "charge_correction_eV": 0.72, "nearest_atoms": ["Pb 0.34 -0.29 3.57", "In -2.19 1.19 1.24", "In -0.65 -1.81 1.03", "In 1.64 1.44 1.24", "Se 1.47 -2.83 2.43", "Se 3.71 0.36 2.53", "Se -2.24 3.54 2.53", "Se -4.29 0.24 2.55", "Se 1.70 3.73 2.57", "Se -2.37 -3.18 2.51"], "next_states_found": [{"higher_by_eV": {"HSE06": 0.14}, "net_spin_μB": 1, "structure": "One Se lies 1.19 Å inwards and 0.10 Å sideways from a site of Se, with 3 In at 2.68 and 2.79 (×2) Å and 1 Pb at 2.86 Å. One Pb lies 1.25 Å inwards and 0.05 Å sideways from a site of Se, with 3 In at 2.85 (×2) and 2.93 Å and 1 Se at 2.86 Å. Those two sites are 5.30 Å apart, one above the other."}, {"higher_by_eV": {"HSE06": 0.32}, "net_spin_μB": 3, "structure": "One Pb lies 0.52 Å outwards from a site of Se, with 3 In at 3.09 Å."}]}, {"charge": 0, "method": "HSE06", "net_spin_μB": 0, "structure": "One Pb lies 0.95 Å outwards and 0.55 Å sideways from a site of Se, with 3 In at 2.96, 3.06 and 3.34 Å and 1 Se at 3.17 Å. Of the host's atoms, these have drawn together: In–In from 4.04 to 3.22 Å.", "Bader_charges_e": ["Pb +0.32"], "one_electron_levels_in_the_gap_eV": {"HSE06": ["0.22: filled, 42% on In, 41% on Se, 17% on Pb", "0.57: filled, 40% on In, 31% on Se, 29% on Pb", "1.84: empty, 40% on In, 31% on Se, 28% on Pb"], "r²SCAN+rVV10 with spin–orbit coupling": ["0.11 (×2): filled", "0.57 (×2): filled", "1.53 (×2): empty"]}, "nearest_atoms": ["Pb 0.00 0.00 3.54", "In -2.17 1.18 1.31", "In 1.59 1.53 1.58", "In -0.79 -1.72 1.14", "Se 1.41 -2.63 2.50", "Se -2.22 3.60 2.56", "Se 3.85 0.51 2.62", "Se -4.37 0.34 2.59"], "next_states_found": [{"higher_by_eV": {"HSE06": 0.1}, "net_spin_μB": 2, "structure": "One Pb lies 0.99 Å outwards from a site of Se, with 3 In at 3.11 Å."}]}, {"charge": -1, "method": "HSE06", "net_spin_μB": 1, "structure": "One Pb lies 0.94 Å outwards from a site of Se, with 3 In at 2.92 and 3.01 (×2) Å. Around a taken site of Se, In–In has closed from 4.04 to 3.44 Å.", "largest_moments_μB": ["Pb 0.40", "In 0.12", "In 0.12", "Se 0.06", "Se 0.06"], "Bader_charges_e": ["Pb +0.08"], "one_electron_levels_in_the_gap_eV": {"HSE06": ["0.07 (×2): up, filled, 66% on Se, 33% on In", "0.43: up, filled, 43% on In, 36% on Se, 21% on Pb", "0.76: up, filled, 41% on In, 30% on Se, 29% on Pb", "0.86: up, filled, 37% on In, 33% on Pb, 30% on Se", "0.06: down, filled, 66% on Se, 33% on In", "0.11: down, filled, 66% on Se, 34% on In", "0.57: down, filled, 45% on In, 32% on Se, 23% on Pb", "0.87: down, filled, 42% on In, 30% on Se, 28% on Pb", "1.77: down, empty, 43% on In, 29% on Se, 28% on Pb"], "r²SCAN+rVV10 with spin–orbit coupling": ["0.05 (×2): filled", "0.10 (×2): filled", "0.28: filled", "0.32: filled", "0.77: filled", "0.86: filled", "1.02: filled", "1.51: empty"]}, "charge_correction_eV": 0.66, "nearest_atoms": ["Pb 0.00 0.00 3.66", "In -0.19 -2.10 1.51", "In 1.85 1.07 1.68", "In -1.91 0.88 1.50", "Se -2.00 3.37 2.65", "Se 1.93 -3.43 2.65"]}, {"charge": -2, "method": "HSE06", "net_spin_μB": 0, "structure": "One Pb lies 0.93 Å outwards from a site of Se, with 3 In at 2.88 Å. The sheet bends by 0.2 Å across the cell.", "Bader_charges_e": ["Pb -0.03"], "one_electron_levels_in_the_gap_eV": {"HSE06": ["0.05 (×3): filled, 64% on Se, 36% on In", "0.20 (×2): filled, 66% on Se, 34% on In", "0.84: filled, 45% on In, 32% on Se, 23% on Pb", "1.08 (×2): filled, 43% on In, 30% on Se, 28% on Pb"], "r²SCAN+rVV10 with spin–orbit coupling": ["0.05 (×6): filled", "0.21 (×4): filled", "0.59 (×2): filled", "1.05 (×2): filled", "1.27 (×2): filled"]}, "charge_correction_eV": 2.71, "nearest_atoms": ["Pb 0.00 0.00 3.78", "In 1.83 1.05 1.81", "In 0.00 -2.10 1.81", "In -1.82 1.05 1.81", "Se -2.06 3.62 2.76", "Se 2.10 -3.59 2.76", "Se 4.17 -0.02 2.77", "Se 2.07 3.62 2.77", "Se -4.16 -0.02 2.77", "Se -2.10 -3.60 2.77"]}], "lowest_neutral_shapes_of_the_search": [{"method": "r²SCAN+rVV10, roughly, in the small cell", "above_the_lowest_eV": 0.0, "net_spin_μB": 0, "structure": "One Pb lies 0.92 Å outwards and 0.49 Å sideways from a site of Se, with 3 In at 2.94, 3.06 and 3.25 Å. Around a taken site of Se, In–In has closed from 4.01 to 3.28 Å."}, {"method": "r²SCAN+rVV10, roughly, in the small cell", "above_the_lowest_eV": 0.29, "net_spin_μB": 2, "structure": "One Pb lies 0.89 Å outwards and 0.19 Å sideways from a site of Se, with 3 In at 3.05 (×2) and 3.07 Å."}, {"method": "r²SCAN+rVV10, roughly, in the small cell", "above_the_lowest_eV": 0.5, "net_spin_μB": 0, "structure": "One Se lies 1.22 Å inwards from a site of Se, with 3 In at 2.75 Å and 1 Pb at 2.92 Å. One Pb lies 1.20 Å inwards from a site of Se, with 3 In at 2.77 Å and 1 Se at 2.92 Å. Those two sites are 5.34 Å apart, one above the other."}, {"method": "r²SCAN+rVV10, roughly, in the small cell", "above_the_lowest_eV": 0.59, "net_spin_μB": 0, "structure": "One In lies 1.24 Å outwards and 0.44 Å sideways from a site of In, with 2 Se at 2.58 Å and 1 Pb at 2.70 Å. From it, that site's other neighbours are 1 In at 3.86 Å. One Pb lies 1.16 Å inwards and 0.34 Å sideways from a site of Se, with 4 In at 2.70, 2.79 (×2) and 2.97 Å. Those two sites are 2.64 Å apart. The sheet bends by 0.1 Å across the cell."}], "run_times": ["r²SCAN+rVV10 single point in our DFT code (36 atoms): 12 s on 4 vCPUs (AMD EPYC).", "r²SCAN+rVV10 rough relaxations of the search, up to eight in turn, in our DFT code, 21 runs (36 atoms): 55 to 891 s each on 4 vCPUs (AMD EPYC 9755).", "relaxations with a learned potential, and not DFT (36 atoms): 5 s on one shared H100.", "r²SCAN+rVV10 single point in our DFT code, 7 runs (144 atoms): 79 to 331 s each on 16 vCPUs (AMD EPYC, AMD EPYC 9755).", "r²SCAN+rVV10 relaxation in our DFT code, 10 runs (144 atoms): 272 to 777 s each on 16 vCPUs (AMD EPYC 9755, Intel Xeon 6975P-C).", "HSE06 single point in our DFT code (144 atoms): 15 s on one H200.", "HSE06 relaxation in our DFT code, 20 runs (144 atoms): 16 to 56 s each on one H100.", "HSE06 search for a lower electronic state in our DFT code, 7 runs (144 atoms): 48 to 67 s each on one H100.", "r²SCAN+rVV10 search for a lower electronic state in our DFT code, 7 runs (144 atoms): 573 to 1,438 s each on 16 vCPUs (AMD EPYC 9755).", "screened hybrid single point in our DFT code (144 atoms): 53 s on one H200.", "screened hybrid single point with a search for a lower electronic state in our DFT code, 5 runs (144 atoms): 85 to 195 s each on one H100.", "rev-vdW-DF2 single point in our DFT code (144 atoms): 48 s on 16 vCPUs (AMD EPYC).", "rev-vdW-DF2 relaxation with a search for a lower electronic state in our DFT code, 5 runs (144 atoms): 209 to 818 s each on 16 vCPUs (AMD EPYC 9755).", "r²SCAN+rVV10 spin–orbit single point in our DFT code (144 atoms): 18 s on one H200.", "r²SCAN+rVV10 spin–orbit single point with a search for a lower electronic state in our DFT code, 5 runs (144 atoms): 17 to 84 s each on one H100."]}